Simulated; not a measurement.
{"formula": "Sr3CoTaO7", "space_group": "Aea2", "property": "band gap", "method": {"name": "HSE06, without phonons or spin–orbit coupling, but for the values that name the coupling", "program": "dft", "known_error": "In our tests on 44 magnetic insulators of 3d metals, HSE06 missed the measured gap, mostly an edge of absorption, by 0.7 eV on average, and was usually too wide."}, "notes": ["That is with the moments along c, and is only an estimate, since a magnet's band edges may be other states in the two methods.", "Coordinates of k are in the reciprocal axes of the conventional cell.", "The remaining notes are on the crystal's structure and ground state.", "r²SCAN+U can choose the wrong magnetic order, or give one to a crystal that really has none.", "With a U, an order of the d orbitals can distort a crystal far more than it really does."], "caution": "The crystal's structure or ground state is in some doubt; see the notes after the results.", "values": {"band_gap_eV": 2.46, "gap_type": "indirect", "valence_top_at": "zone-boundary point k = (0.5, 0, 1)", "conduction_bottom_at": "Γ", "least_direct_gap_eV": 2.94, "least_direct_gap_at": "zone-boundary point k = (0.5, 0, 1)", "band_gap_with_spin_orbit_eV": 2.43, "sizes_of_the_largest_moments_within_atomic_spheres_μB": {"Co": 2.94, "O": 0.14}}, "structure": {"cell": {"a": 5.489, "b": 5.49, "c": 21.509}, "sites": [["Sr", "4a", 0, 0, 0], ["Sr", "4a", 0, 0, 0.1639], ["Sr", "4a", 0, 0, 0.3747], ["Co", "4a", 0, 0, 0.5764], ["Ta", "4a", 0, 0, 0.7765], ["O", "4a", 0, 0, 0.4832], ["O", "4a", 0, 0, 0.6883], ["O", "4a", 0, 0, 0.8723], ["O", "8b", 0.1976, 0.1975, 0.2796], ["O", "8b", 0.2398, 0.2621, 0.0848]], "relaxed_in": "r²SCAN+U (U = 2.3 eV on Co)", "starting_structure": "a calculated one from the Materials Project"}, "ground_state": {"method": "r²SCAN+U", "program": "dft", "energy_above_hull_meV_per_atom": 26, "band_gap_eV": 1.45, "band_gap_with_spin_orbit_eV": 1.43, "magnetic_order": "antiferromagnetic", "kind_of_order_is_decided_in_this_method": false}, "notes_on_the_results": {"notes": ["The gap with spin–orbit coupling is HSE06's, less the 0.03 eV that the coupling takes from the gap in r²SCAN+U on this structure.", "The remaining notes are on the crystal's structure and ground state.", "The crystal's relaxation began in space group P1 with 48 atoms in the primitive cell, and ended within 0.03 Å of the higher symmetry of space group Aea2.", "Against the structure on which the magnetic orders were first compared, the lowest one's relaxation strains the crystal by up to 1.3% and shifts atoms by up to 0.43 Å."]}, "run_times": {"this_property": ["HSE06 single point with band energies (24 atoms, 24 k-points, bands at 6 k-points, spin-polarised): 2.7 min on 16 vCPUs (Intel Xeon)."]}}